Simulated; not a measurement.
{"formula": "Ba2PuTiO6", "space_group": "Fm-3m", "property": "magnetic ground state among collinear orders", "method": {"name": "r²SCAN", "program": "dft", "known_error": "On compounds of Ce, Yb and the actinides in our tests, it told rightly whether a magnet has a net moment or is an antiferromagnet in 29 of 41, and gave moments to 30 of 43 that have no magnetic order."}, "notes": ["The moments are spins alone, and a site's is that within a sphere whose radius is about 0.4 of its atom's shortest bond.", "The values with spin–orbit coupling rest on a further run, with no atom moved and the spins started along c. All the others leave it out. A small change in an actinide's spin doesn't show that the coupling matters little.", "A partly filled 5f shell has several states in r²SCAN, and a calculation can end in one that is up to 0.1 eV per atom above the lowest, with another gap and another ranking of the magnetic orders.", "The moments on plutonium are the spins alone, without the orbital moment, which opposes the spin and is usually as large or larger. The real moments on plutonium, and their order, may be quite different, or they may vanish.", "r²SCAN puts the filled 5f levels of plutonium too high and the empty ones too low, so the real gap may be much wider than r²SCAN's, as it was by 1.5 to 2 eV in our tests of three dioxides.", "With spin–orbit coupling a gap in r²SCAN is usually too narrow, so it needn't be nearer the real one than the gap without."], "caution": "Some of these results are doubtful; see the notes after them.", "structure": {"cell": {"a": 8.366}, "sites": [["Ba", "8c", 0.25, 0.25, 0.25], ["Pu", "4a", 0, 0, 0], ["Ti", "4b", 0.5, 0.5, 0.5], ["O", "24e", 0.2634, 0, 0]], "relaxed_in": "r²SCAN", "starting_structure": "a calculated one from the Open Quantum Materials Database"}, "values": {"magnetic_order": "antiferromagnetic", "kind_of_order_is_decided_in_this_method": true, "net_moment_μB_per_formula_unit": 0.0, "site_moments_μB": {"Pu": [3.56, -3.56], "O": [0.03, -0.03]}, "with_spin_orbit": {"sizes_of_spin_moments_μB": {"Pu": 3.32}}, "without_it_on_the_same_k_points": {"sizes_of_spin_moments_μB": {"Pu": 3.56}}, "list_of_orders": [{"order": "the ground state's order (spins opposed in half of the Pu–Pu pairs at 5.92 Å)", "energy_meV_per_magnetic_atom": -3.6}, {"order": "parallel spins", "energy_meV_per_magnetic_atom": 0}, {"order": "spins opposed in 2/3 of the Pu–Pu pairs at 5.92 Å", "energy_meV_per_magnetic_atom": 0.4}]}, "ground_state": {"method": "r²SCAN", "program": "dft", "energy_above_hull_meV_per_atom": 21}, "notes_on_the_results": {"notes": ["By their coarse meshes of k-points, the list's energies can be several meV off.", "Spins are opposed in half of the Pu–Pu pairs at 5.92 Å and in all at 8.37 Å. The spins form alternating (111) layers, 4.8 Å apart.", "This is the lowest state found from three collinear starts. The list's distances and energies, per Pu, are from rougher runs with fewer k-points, on the structure relaxed from parallel spins. With the full k-points, and relaxed only where that promised a gain, this state lies 4.2 meV per Pu below parallel spins. Relaxing this order promised next to no gain, so its structure is the one to which the parallel start relaxed."]}}